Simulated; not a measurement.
{"formula": "Li4CaAs2", "space_group": "R-3m", "property": "band gap", "method": {"name": "HSE06, without phonons or spin–orbit coupling, but for the values that name the coupling", "program": "dft", "known_error": "In our tests on 150 semiconductors to which it gave 1 to 4 eV, HSE06 missed the measured gap by 0.3 eV on average, and was up to about 1 eV too narrow in ionic ones."}, "notes": ["In our tests on 16 gaps under 4 eV, HSE06 with the coupling was 0.2 eV narrower than measured on average, and it can be 1 eV narrower in an ionic crystal.", "Coordinates of k are in the reciprocal axes of the conventional cell."], "values": {"band_gap_eV": 1.55, "gap_type": "indirect", "valence_top_at": "Γ", "conduction_bottom_at": "zone-boundary point k = (0, 0.5, 1)", "least_direct_gap_eV": 2.44, "least_direct_gap_at": "Γ", "band_gap_with_spin_orbit_eV": 1.46}, "structure": {"cell": {"a": 4.34, "c": 23.078}, "sites": [["Li", "6c", 0, 0, 0.1367], ["Li", "6c", 0, 0, 0.4229], ["Ca", "3a", 0, 0, 0], ["As", "6c", 0, 0, 0.2506]], "relaxed_in": "r²SCAN", "starting_structure": "a calculated one, made by putting other elements into a structure from the Materials Project or the Crystallography Open Database and relaxing it with the learned potential PET-OMat"}, "ground_state": {"method": "r²SCAN", "program": "dft", "energy_above_hull_meV_per_atom": 6, "band_gap_eV": 1.37, "magnetic_order": "none"}, "notes_on_the_results": {"notes": ["The gap with spin–orbit coupling is HSE06's, less the 0.09 eV that the coupling takes from the gap in r²SCAN on this structure."]}, "run_times": {"this_property": ["HSE06 single point with band energies (7 atoms, 108 k-points, bands at 1 k-point): 8 s on 16 vCPUs (AMD EPYC).", "r²SCAN+SOC single point with band energies (7 atoms, 81 k-points, with a search for the band edges over many further k-points): 6 s on 16 vCPUs (AMD EPYC).", "Together these used 3.7 vCPU-minutes.", "Of these, the runs added for a study of the band edges with spin–orbit coupling (methods run: r²SCAN+SOC) used 96 vCPU-seconds.", "A calculation may also rest on runs that weren't added for it."]}}